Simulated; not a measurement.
{"formula": "HfZn3", "space_group": "P6_3/mmc", "property": "optical response and colour of a metal", "method": {"name": "r²SCAN", "program": "dft", "known_error": "In our tests on 21 metals, its reflectance near 633 nm missed the measured one by 4 percentage points in the median, but by 19 to 28 in copper, TiN and AuAl₂, and in an earlier test by 38 in VN."}, "notes": ["The spectrum is that of independent particles, without local fields or spin–orbit coupling. The free electrons' damping isn't calculated, but taken as 0.1 eV. The transitions between bands are smeared by 0.1 eV, and their lifetimes, which would smooth peaks and dips, are left out.", "A reflectance is a flat surface's at normal incidence, and the colour is that of its mirror reflection in daylight. They and ε are means over polarisations. The film is free-standing and has that mean ε, and the sunlight is AM1.5G. The sphere is far smaller than the wavelength, and a value for a range is a mean over photon energy.", "The lowest plasmon is taken as the first energy at which ε₁ rises through zero with an ε₂ under 2, or under 5 if that zero is sharp. The strongest peak of energy loss can lie far higher. Over 8 eV ε₁ often grazes zero, so the plasmon can be many eV wide, and another zero could have counted. Its energy hasn't been tested against measurement."], "structure": {"cell": {"a": 5.783, "c": 4.321}, "sites": [["Hf", "2c", "1/3", "2/3", 0.25], ["Zn", "6h", 0.842, 0.684, 0.25]], "relaxed_in": "r²SCAN", "starting_structure": "a calculated one from the Materials Project"}, "values": {"unscreened_plasma_energy_of_free_electrons_eV": 4.58, "least_unscreened_plasma_energy_over_polarisations_eV": 4.39, "polarisation_of_plasmon_and_onset": "none, as they are those of the mean ε", "lowest_plasmon_eV": 15.35, "interband_onset_eV": null, "reflectance_percent": {"450 nm": 51, "550 nm": 54, "633 nm": 57, "650 nm": 57}, "permittivity_at_633_nm": {"ε1": -2.6, "ε2": 20}, "interband_ε2": {"0.5 eV": 33, "0.75 eV": 30, "1 eV": 35, "1.25 eV": 32, "1.5 eV": 24, "2 eV": 19, "3 eV": 14, "5 eV": 9.6}, "plasmonic_quality_−ε1/ε2_at_633_nm": 0.13, "colour_CIELAB": {"L*": 79, "a*": 0, "b*": 3, "C*": 3}, "sunlight_absorbed_by_an_opaque_piece_percent": 42, "daylight_through_a_10_nm_film_percent": 25, "width_of_hyperbolic_range_eV": 0.0, "absorption_of_a_small_sphere_in_water_um2_per_um3": {"400 to 700 nm": 15, "700 to 1350 nm": 5.0}, "mean_interband_ε2_from_800_to_2500_nm": 31}, "ground_state": {"method": "r²SCAN", "program": "dft", "energy_above_hull_meV_per_atom": 8, "magnetic_order": "none"}, "notes_on_the_results": {"notes": ["The free electrons' plasma energy is 4.58 eV (4.7 across c and 4.4 along c). The mean ε₁ first rises through zero at 0.88 eV, but with an ε₂ of 30 that is too damped to count as a plasmon. The lowest zero that is sharp, or has little loss, is the plasmon at 15.35 eV.", "Up to 8 eV, the mean ε₂ of the transitions between bands has local peaks of 38 at 1.1 eV and 12 at 5.5 eV. It is already over 1 at 0.3 eV, the lowest energy that is looked at, so no onset is given. A clear window, in which it stays under 1 just above the plasmon, is looked for only where the plasmon lies under 5 eV.", "At 633 nm, by axis, ε is −6.6 + 22i across c and 5.4 + 17i along c. Depending on the polarisation, it reflects 61% across c and 47% along c, a contrast of 15 points by the unrounded values.", "The absorption of a small sphere of it in water has no strong, clear peak between 0.5 and 5 eV, but rises to 45 μm² per μm³ by 5 eV. The sphere's plasmon needs ε₁ near −3.5 and a small ε₂.", "From 1.52 eV to 3.25 eV, ε₁ is negative for one polarisation and positive for another, and that is the widest of several such stretches. But to count as hyperbolic it has to be larger in size than ε₂ in both, and no such range is 0.05 eV wide. Within that stretch it comes nearest at 2.44 eV, where ε is −5.2 + 16i across c and 6.1 + 15i along c."]}, "run_times": {"this_property": ["r²SCAN single point with independent-particle optics (8 atoms, 640 k-points, 113 bands, k·p interpolation between the k-points): 48 s on 4 vCPUs (AMD EPYC)."]}}